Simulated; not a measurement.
{"formula": "CuGa2Se3I", "space_group": "Cm", "property": "spin–orbit splittings at the band edges", "method": {"name": "r²SCAN with spin–orbit coupling", "program": "dft", "known_error": "In our tests on 11 semiconductors with no atom heavier than tellurium, r²SCAN's split-off energies were typically 5% under the measured ones (in Carrier and Wei, arXiv:cond-mat/0403409), while its gaps are usually too narrow, and its spin splittings have had only one test against measurement (Sakano et al., arXiv:1205.3005)."}, "notes": ["The bands, and so the gap, were made self-consistent with spin–orbit coupling, with no atom moved.", "The remaining notes are on the crystal's structure and ground state.", "r²SCAN binds monovalent Cu in halides too weakly against divalent Cu and the metal, by 0.3 to 0.5 eV for each Cu atom in our tests against measurement. So it makes the real CuCl, CuBr and CuI unstable, and halides with less Cu too stable.", "r²SCAN+rVV10 puts Cu's and Ag's filled d levels too high, so such a compound's gap is typically 0.6 to 1.1 eV too narrow, and can close."], "caution": "Some of these results are doubtful; see the notes after them.", "values": {"r²SCAN_gap_without_the_coupling_eV": 0.86, "r²SCAN_gap_with_the_coupling_eV": 0.85, "valence_top_at": "Γ", "conduction_bottom_at": "Γ", "valence_spin_splitting_meV": 0, "valence_spin_splitting_coefficient_α_eV_Å": 0.22, "conduction_spin_splitting_meV": 0, "conduction_spin_splitting_coefficient_α_eV_Å": 0.13}, "structure": {"cell": {"a": 13.103, "b": 3.887, "c": 6.947, "beta": 99.4}, "sites": [["Cu", "2a", 0, 0, 0], ["Ga", "2a", 0.2619, 0, 0.7282], ["Ga", "2a", 0.5083, 0, 0.4934], ["Se", "2a", 0.4476, 0, 0.8071], ["Se", "2a", 0.6989, 0, 0.5292], ["Se", "2a", 0.9429, 0, 0.3079], ["I", "2a", 0.202, 0, 0.0595]], "relaxed_in": "r²SCAN+rVV10", "starting_structure": "a calculated one, made by putting other elements into a structure from the Materials Project or the Crystallography Open Database and relaxing it with the learned potential PET-OMat"}, "ground_state": {"method": "r²SCAN+rVV10", "program": "dft", "energy_above_hull_meV_per_atom": 21, "magnetic_order": "none"}, "notes_on_the_results": {"notes": ["r²SCAN's gap with the coupling, 0.85 eV, is well under HSE06's with spin–orbit coupling, 1.57, which can make the spin splittings many times too large.", "Without the coupling, neither edge is a threefold level that lies clear of the other bands, so no split-off energy is given.", "Spins at the valence edge: the band's two branches lie within 1 meV of each other. Near Γ they part by 2αk, with a linear coefficient α of 0.22 eV Å along [0 1 0] and next to nothing across it. The spins keep mostly to one axis, roughly along [1 0 −3]. Their component along it makes up 99% of their squared length, with each direction of k weighted by its splitting squared. Rashba's pattern makes up 55% of the spins' squared length, with the same weights.", "Spins at the conduction edge: the band's two branches lie within 1 meV of each other. Near Γ they part by 2αk, with a linear coefficient α of 0.13 eV Å along [0 1 0] and next to nothing across it. The spins keep mostly to one axis, roughly along [0 0 1]. Their component along it makes up 97% of their squared length, with each direction of k weighted by its splitting squared. Rashba's pattern makes up 63% of the spins' squared length, with the same weights."]}, "run_times": {"this_property": ["r²SCAN single point, 2 runs (7 atoms): 10 s (60 k-points) and 28 s (240 k-points) on 4 vCPUs (Intel Xeon).", "r²SCAN single point with band energies (7 atoms, 128 k-points, bands at 180 k-points): 17 s on 16 vCPUs (Intel Xeon).", "r²SCAN single point with band energies (7 atoms, 128 k-points, bands at 21 k-points): 21 s on 4 vCPUs (Intel Xeon).", "r²SCAN+SOC single point with band energies (7 atoms, 80 k-points, with a search for the band edges over many further k-points): 26 s on 16 vCPUs (Intel Xeon).", "Together these used 15 vCPU-minutes."]}}